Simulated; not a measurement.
{"formula": "Ra3HfSn2O9", "space_group": "P-3m1", "property": "relaxed structure and formation energy", "method": {"name": "r²SCAN", "program": "dft", "known_error": "On oxides and halides in our tests, it missed measured formation enthalpies by 0.07 eV per atom and volumes by 1% on average."}, "notes": ["A learned potential took the relaxation's first steps, and DFT finished it. No distortion of lower symmetry was looked for, except any that an order of spins or orbitals brings, so the crystal may be unstable against one.", "The values with spin–orbit coupling rest on a further run, with no atom moved. All the others leave it out.", "The hull is built from a list of measured and predicted phases of these elements, in the same method. Most of those were relaxed by a learned potential and then loosely by DFT, which in a few left the potential's cell as it was.", "In our tests the cohesive energies of 22 transition metals missed by 0.4 eV per atom on average, and a compound carries its elements' errors in proportion.", "A label such as Ra1 counts that element's sites, in the structure's order.", "The formation energy is relative to bcc Ra, hcp Hf, grey Sn and O₂ molecules.", "Our list of phases has no other structure of this formula, so none was compared.", "Nearly all the compounds of Ra from which the hull is built are copies of like elements' compounds, so a missing competing phase is likelier than usual.", "Radium has no stable isotope, so this crystal is radioactive.", "The gap in r²SCAN is typically 20 to 30% too narrow, by our tests."], "structure": {"cell": {"a": 5.928, "c": 7.261}, "sites": [["Ra", "1a", 0, 0, 0], ["Ra", "2d", "1/3", "2/3", 0.3304], ["Hf", "1b", 0, 0, 0.5], ["Sn", "2d", "1/3", "2/3", 0.8325], ["O", "3e", 0.5, 0, 0], ["O", "6i", 0.1669, 0.8331, 0.6669]], "relaxed_in": "r²SCAN", "before_relaxation": {"source": "a guess, made by putting other elements into another crystal's structure, with its cell estimated from like compounds, by learned potentials and a fit to DFT's volumes", "space_group": "P-3m1", "cell": {"a": 5.988, "c": 7.329}, "sites": [["Ra", "1a", 0, 0, 0], ["Ra", "2d", "1/3", "2/3", 0.3309], ["Hf", "1b", 0, 0, 0.5], ["Sn", "2d", "1/3", "2/3", 0.8328], ["O", "3e", 0.5, 0, 0], ["O", "6i", 0.1658, 0.8342, 0.6651]]}}, "values": {"formation_energy_eV_per_atom": -2.781, "energy_above_hull_meV_per_atom": 0, "cohesive_energy_eV_per_atom": 5.64, "band_gap_eV": 2.93, "gap_is_direct": false, "least_direct_gap_eV": 3.12, "density_g_per_cm3": 9.3, "volume_Å3_per_atom": 14.73, "magnetic_order": "none", "formation_energy_with_spin_orbit_eV_per_atom": -2.775, "band_gap_with_spin_orbit_eV": 2.93, "least_direct_gap_with_spin_orbit_eV": 2.96, "dimensions_of_bonding": 3, "is_polar": false, "nearest_neighbours_Å": {"Sn–O": 2.09, "Hf–O": 2.1, "Ra–O": 2.95}, "neighbours": {"Ra1": "12 O at 2.96 Å [RaO₁₂ cuboctahedron]", "Ra2": "12 O (3 at 2.95, 6 at 2.96 and 3 at 2.98 Å) [RaO₁₂ cuboctahedron]", "Hf": "6 O at 2.10 Å [HfO₆ octahedron]", "Sn": "6 O (3 at 2.09 and 3 at 2.10 Å) [SnO₆ octahedron]", "O1": "2 Sn at 2.10 Å (180° apart) and 4 Ra (2 at 2.95 and 2 at 2.96 Å)", "O2": "1 Sn at 2.09 Å, 1 Hf at 2.10 Å (Sn–O–Hf 180°) and 4 Ra (3 at 2.96 and 1 at 2.98 Å)"}, "shortest_distances_of_other_pairs_Å": {"Ra–Sn": 3.62, "Ra–Hf": 3.63}, "lowest_mixture_of_other_formulas": [{"formula": "Ra2HfSnO6", "space_group": "Fm-3m", "share_of_atoms": 0.667, "formation_energy_eV_per_atom": -2.986, "structure_is_by_analogy": true}, {"formula": "RaSnO3", "space_group": "Pm-3m", "share_of_atoms": 0.333, "formation_energy_eV_per_atom": -2.365, "structure_is_by_analogy": true}], "energy_above_that_mixture_meV_per_atom": -2}, "notes_on_the_results": {"notes": ["Through its 12 O, Ra1 shares faces with 6 Ra, 2 Hf and 6 Sn, and corners with 12 Ra. Through its 12 O, Ra2 shares faces with 6 Ra, 3 Hf and 5 Sn, and corners with 12 Ra. Through its 6 O, Hf shares faces with 8 Ra, and corners with 6 Sn. Through its 6 O, Sn shares faces with 8 Ra, and corners with 3 Hf and 3 Sn (Sn–O–Sn 180°).", "The relaxed crystal is itself among the listed phases, one built by analogy with a form of Ba₃HfSn₂O₉.", "No moments survive from a start with parallel spins.", "The band gap is indirect, from A to Γ. The least direct gap lies at Γ."]}, "run_times": {"relaxation_and_ground_state": ["The learned potential PET-MAD, first guess at the structure, which DFT may not use (15 atoms): 13 s on 4 vCPUs (AMD EPYC).", "r²SCAN single point, 3 runs (15 atoms): from 16 s (36 k-points) to 56 s (4×4×4 k-mesh, spin-polarised) on 4 vCPUs (Intel Xeon), summing to 1.9 min.", "r²SCAN relaxation (15 atoms, 4×4×4 k-mesh, 7 steps): 1.9 min on 4 vCPUs (Intel Xeon).", "r²SCAN single point with band energies, 2 runs (15 atoms, 4×4×4 k-mesh): 25 s (bands at 6 k-points) and 37 s (bands at 39 k-points) on 4 vCPUs (Intel Xeon).", "r²SCAN+SOC single point with band energies (15 atoms, 36 k-points, bands at 8 k-points): 31 s on 16 vCPUs (Intel Xeon).", "Together these used 28 vCPU-minutes."]}}